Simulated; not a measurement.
{"formula": "Ag5Al3", "space_group": "Fmm2", "property": "relaxed structure and formation energy", "method": {"name": "r²SCAN", "program": "dft", "known_error": "On alloys and other crystals with few anions or none in our tests, it missed measured formation enthalpies by 0.05 eV per atom and volumes by 1.5% on average. Its competing phases and elements may have used any of our builds. Put on one zero, their energies agreed within 0.13 meV per atom in nine of ten, but about one magnetic run in fifty ended in another state."}, "notes": ["A learned potential took the relaxation's first steps, and DFT finished it. No distortion of lower symmetry was looked for, except any that an order of spins or orbitals brings, so the crystal may be unstable against one.", "The hull is built from a list of measured and predicted phases of these elements, in the same method. Most of those were relaxed by a learned potential and then loosely by DFT, which in a few left the potential's cell as it was.", "In our tests the cohesive energies of 22 transition metals missed by 0.4 eV per atom on average, and a compound carries its elements' errors in proportion.", "The states at the Fermi level are averaged over about 0.1 eV.", "A label such as Ag1 counts that element's sites, in the structure's order.", "The formation energy is relative to fcc Ag and fcc Al."], "values": {"formation_energy_eV_per_atom": -0.019, "energy_above_hull_meV_per_atom": 34, "cohesive_energy_eV_per_atom": 3.16, "band_gap_eV": 0.0, "states_at_fermi_level_per_eV_per_atom": 0.32, "unenhanced_sommerfeld_coefficient_mJ_per_K2_per_mol_of_atoms": 0.76, "density_g_per_cm3": 7.78, "volume_Å3_per_atom": 16.54, "magnetic_order": "none", "dimensions_of_bonding": 3, "is_polar": true, "nearest_neighbours_Å": {"Ag–Al": 2.72, "Ag–Ag": 2.78}, "neighbours": {"Ag1": "5 Al (1 at 2.72 and 4 at 2.85 Å) and 7 Ag (1 at 2.78, 4 at 2.87 and 2 at 2.96 Å) [cuboctahedron]", "Ag2": "6 Ag (1 at 2.78, 4 at 2.85 and 1 at 3.01 Å) and 6 Al (4 at 2.84 and 2 at 2.95 Å) [cuboctahedron]", "Ag3": "5 Al (1 at 2.74 and 4 at 2.77 Å) and 7 Ag (4 at 2.95, 2 at 2.96 and 1 at 3.01 Å) [cuboctahedron]", "Ag4": "4 Al (3 at 2.79 and 1 at 2.83 Å) and 8 Ag (2 at 2.85, 2 at 2.87 and 4 at 2.95 Å) [cuboctahedron]", "Al1": "8 Ag at 2.72 to 2.95 Å and 4 Al at 2.90 Å [cuboctahedron]", "Al2": "8 Ag at 2.77 to 2.85 Å and 4 Al (2 at 2.90 and 2 at 2.95 Å) [cuboctahedron]"}, "lowest_mixture_of_other_formulas": [{"formula": "AgAl", "space_group": "Pmmn", "share_of_atoms": 0.5, "formation_energy_eV_per_atom": -0.043, "structure_is_from": "Alexandria"}, {"formula": "Ag3Al", "space_group": "R3", "share_of_atoms": 0.5, "formation_energy_eV_per_atom": -0.064, "structure_is_from": "the Materials Project"}], "energy_above_that_mixture_meV_per_atom": 34}, "structure": {"cell": {"a": 5.904, "b": 7.975, "c": 11.243}, "sites": [["Ag", "4a", 0, 0, 0], ["Ag", "4a", 0, 0, 0.2471], ["Ag", "4a", 0, 0, 0.5145], ["Ag", "8b", 0.25, 0.25, 0.3719], ["Al", "4a", 0, 0, 0.7578], ["Al", "8b", 0.25, 0.25, 0.1239]], "relaxed_in": "r²SCAN", "before_relaxation": {"source": "a calculated one from the Alexandria database", "space_group": "Fmm2", "cell": {"a": 5.983, "b": 7.973, "c": 11.467}, "sites": [["Ag", "4a", 0, 0, 0], ["Ag", "4a", 0, 0, 0.2457], ["Ag", "4a", 0, 0, 0.5152], ["Ag", "8b", 0.25, 0.25, 0.3707], ["Al", "4a", 0, 0, 0.7589], ["Al", "8b", 0.25, 0.25, 0.1228]]}}, "notes_on_the_results": {"notes": ["Another structure of this formula, one from Alexandria in space group C2/m, lies 13 meV per atom below the crystal. That structure has a formation energy of −0.032 eV per atom and 16.5 Å³ per atom, and is listed with 8 atoms in its primitive cell. On its own mesh of k-points, that structure's gap is zero in r²SCAN.", "No lower state came from starting with parallel spins."]}, "run_times": {"relaxation_and_ground_state": ["The learned potential PET-MAD, first guess at the structure, which DFT may not use (8 atoms): 19 s on 4 vCPUs (AMD EPYC).", "r²SCAN single point, 5 runs (8 atoms): from 11 s (245 k-points, light settings) to 37 s (720 k-points) on 4 vCPUs (Intel Xeon), summing to 1.9 min.", "r²SCAN relaxation, 2 runs (8 atoms): 7 s (320 k-points, 4 steps) and 19 s (720 k-points, 5 steps) on 16 vCPUs (Intel Xeon).", "r²SCAN single point with band energies (8 atoms, 384 k-points, bands at 254 k-points): 25 s on 16 vCPUs (Intel Xeon).", "Together these used 22 vCPU-minutes."]}}